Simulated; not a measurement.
{"formula": "LiTl2SbO6", "space_group": "R3", "property": "electric field gradients and quadrupole couplings", "method": {"name": "r²SCAN", "program": "dft", "known_error": "In our tests on 74 crystals, 83 quadrupole couplings of various elements lay typically 10% from the measured ones, and within 25% four times in five, though small ones can be far off."}, "notes": ["The gradients are for atoms at rest. Vzz is the tensor's principal value of largest size. A coupling is the size of eQVzz/h, for the isotope's tabulated quadrupole moment Q (Stone, IAEA, INDC(NDS)-0833, 2021). A site's number counts its element's sites in the structure's order.", "Spin–orbit coupling is left out, which can move the gradients at and beside Tl and Sb. In our tests it moved some heavy elements' by next to nothing, and Bi's in Bi₂Se₃ by over half.", "We haven't compared a gradient at Tl1 and Tl2 with measurement, so the known error doesn't cover it.", "The remaining notes are on the crystal's structure and ground state.", "The gap in r²SCAN is typically 20 to 30% too narrow, by our tests."], "caution": "Some of these results are doubtful; see the notes after them.", "structure": {"cell": {"a": 5.495, "c": 14.312}, "sites": [["Li", "3a", 0, 0, 0], ["Tl", "3a", 0, 0, 0.2307], ["Tl", "3a", 0, 0, 0.7342], ["Sb", "3a", 0, 0, 0.5156], ["O", "9b", 0.0301, 0.7311, 0.6044], ["O", "9b", 0.0518, 0.3373, 0.1106]], "relaxed_in": "r²SCAN", "starting_structure": "a calculated one from the Alexandria database"}, "values": {"sites": {"Li": {"Vzz_1e21_V_per_m2": 0.044, "asymmetry": 0.0, "isotope": "7Li", "quadrupole_coupling_size_MHz": 0.043, "highest_NQR_line_MHz": 0.021}, "Tl1": {"Vzz_1e21_V_per_m2": 29.5, "asymmetry": 0.0}, "Tl2": {"Vzz_1e21_V_per_m2": 17.8, "asymmetry": 0.0}, "Sb": {"Vzz_1e21_V_per_m2": 1.01, "asymmetry": 0.0, "Vzz_axis": "along c", "isotope": "121Sb", "quadrupole_coupling_size_MHz": 13.2, "highest_NQR_line_MHz": 3.97}, "O1": {"Vzz_1e21_V_per_m2": -6.85, "asymmetry": 0.63, "isotope": "17O", "quadrupole_coupling_size_MHz": 4.24, "highest_NQR_line_MHz": 1.19}, "O2": {"Vzz_1e21_V_per_m2": 7.85, "asymmetry": 0.99, "isotope": "17O", "quadrupole_coupling_size_MHz": 4.86, "highest_NQR_line_MHz": 1.29}}}, "ground_state": {"method": "r²SCAN", "program": "dft", "energy_above_hull_meV_per_atom": 29, "magnetic_order": "none"}, "notes_on_the_results": {"notes": ["By Löwdin's projections, Sb's p orbital along the axis of Vzz holds 0.59 electrons, and the two across it 0.59 each on average. These counts move charge from anions to cations, so they compare only between sites with like neighbours, and to about 0.03 electron. In our tests an imbalance of under 0.2 electron followed the gradient poorly.", "Where the asymmetry is near 1, Vzz's sign and axis say little."]}, "run_times": {"this_property": ["r²SCAN single point with electric field gradients (10 atoms, 7×7×7 k-mesh): 26 s on 4 vCPUs (Intel Xeon).", "r²SCAN single point (10 atoms, 7×7×7 k-mesh): 30 s on 4 vCPUs (Intel Xeon).", "Together these used 3.7 vCPU-minutes."]}}